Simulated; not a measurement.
{"reaction": "[Cu(CH₄N₂S)(H₂O)₅]²⁺ + e⁻ ⇌ [Cu(CH₄N₂S)(H₂O)₃]⁺ + 2 H₂O", "what": "Reduction of Cu(II) with 1 × thiourea, at a net charge of +2, to Cu(I), with no proton", "ligand": {"name": "thiourea", "as_a_neutral_molecule": "CH₄N₂S", "SMILES_without_its_movable_protons,_and_with_its_donors_numbered": "NC(N)=[S:1]"}, "about": "An equilibrium in water at 25 °C and infinite dilution, of the sort that decides what wet etches, cleans and polishes dissolve and keep in solution. A complex here has one central atom, and is given in its lowest form found, with whatever number of bound waters that has. Ions and ligands are crossed to fill series, so many of these species would really precipitate, polymerise or react further, or form too slowly to be seen, and none of that is considered.", "series": ["Reduction of M(II) with 1 × thiourea, at a net charge of +2, to M(I), with no proton", "Reduction of Cu(II) with 1 × L, at a net charge of +2, to Cu(I), with no proton", "Reduction of Cu(II) with n × thiourea, at a net charge of +2, to Cu(I), with no proton", "Reduction of Cu(II) with 1 × thiourea, at a net charge of q, to Cu(I), with no proton"], "method": {"solvent": "There are two models of the water, both inside a continuum. The fuller one gives each solute 12 explicit outer waters, beyond any that are bound to its centre. The other has no outer waters. The continuum has no hydrogen bonds, and hydrates small or highly charged ions too weakly, so without outer waters a reaction that neutralises charge is often too favourable by many powers of ten.", "structures": "The learned potential OrbMol-v2, with a cheap continuum and corrections from DFT, searched the number of bound waters, the donors, the protons' places, the shape and the conformation. The lowest forms were then relaxed in B3LYP-D4 by PySCF, in C-PCM water with SMD's radii, with def2-SVP on H to F, def2-TZVP on heavier atoms (less the main groups' f functions), and diffuse functions on N, chalcogens and halogens. They were ranked by their free energy in ωB97M-V, the main method, less 8 kJ/mol for each bound water, which is our estimate of its gain from outer waters. The lowest was given outer waters, as were any close second and any likely form with one or two more bound waters, which may last only among outer ones. The lowest of those was then taken, by that method and the potential's vibrations, or by DFT's own where those were in doubt. It's used in every method. The model with no outer waters uses the form from which that cluster was begun, which needn't be its own lowest. Except under its clusters, a species is described below as it is with no outer waters.", "outer_waters": "The learned potential searched about 250 arrangements of the outer waters on that form, and B3LYP-D4 relaxed the whole of the likeliest cluster in which the solute keeps its protons and ligands. Its vibrations are from one-sided differences of DFT's forces, less the potential's estimate of their anharmonic error. A solute X has the chemical potential of X(H₂O)₁₂, less that of (H₂O)₁₂ at a twelfth of the liquid's concentration. One minimum so stands for the liquid's many arrangements. Bound waters may come off as it relaxes, which leaves more than 12 outer ones, and those further ones are subtracted at water's own chemical potential. The solute's conformation isn't searched again among the waters, so it may keep an inner hydrogen bond that they would really open. A free ligand, or an ion with only water's ligands, usually has the mean of two or three independent searches. Any CCSD(T) value with outer waters is ωB97M-V's, plus what CCSD(T) changes in the reaction without them, in which each proton is for this counted as H₃O⁺ less H₂O. There is none if a species has another form among the waters.", "free_energies": "All methods share the terms for nuclear motion: a rigid rotor with B3LYP-D4's unscaled harmonic vibrations, from differences of its forces, with Grimme's free-rotor entropy for modes under about 100 cm⁻¹. Small imaginary wavenumbers, which waters' nearly free turns often give, count as real. The terms include the spin's multiplicity and the symmetry number, which for a complex and its clusters is that of its donors on the nearest ideal polyhedron, halved if it's chiral and its ligand isn't. A linear complex has the whole molecule's, if that is larger. Other forms, conformers and orbital degeneracy aren't counted. Solutes are at 1 mol/L, and water is the pure liquid.", "energies": "Final energies are single points by PySCF, in the def2-TZVPD basis with density fitting, in SMD's continuum of water at 25 °C, with SMD18's radii for Br and I and at least 2 Å for each metal. Elements past Kr have def2's scalar-relativistic core potentials, and there is no other relativity, no spin–orbit coupling and no counterpoise correction. The second continuum is C-PCM, with 1.2 times the van der Waals radii (1.32 Å for H, and at least 2.4 Å for metals) and no surface tensions. The values in a vacuum are on the same structures. There most ions with two or more negative charges don't bind their last electrons, which only the basis holds in. Open shells are unrestricted. Several fillings of the centre's open shell were tried where its levels lie close.", "water": "With outer waters, a water molecule's chemical potential is the step from (H₂O)₁₂ to (H₂O)₁₃, by the means of about 16 searches of each. Without them, it's that of one molecule in the continuum, at 55.34 mol/L.", "protons": "With outer waters, the proton's chemical potential is calculated, as the step from (H₂O)₁₂ to H⁺(H₂O)₁₂. Without them it isn't calculated: its hydration free energy is −1112.5 kJ/mol, which Tissandier and colleagues derived from measurements (as given by Kelly, Cramer and Truhlar, J. Phys. Chem. B 111, 408).", "electrons": "The electron is at the standard hydrogen electrode, with H₂ gas at 1 bar calculated in the same method.", "properties": "Charges, spins and Wiberg's bond orders are of ωB97M-V's orbitals in SMD, in intrinsic atomic orbitals that are built on the free atoms' Hartree–Fock orbitals. The frontier levels are that calculation's too, where the lowest empty one is often a diffuse state, and the dipole is about the centre of mass.", "tests": "Of 464 species that were searched again with twice the starts, 13 came out over 14 kJ/mol lower with outer waters, which is 2.5 powers of ten in a constant, and 13 as much higher. The largest fall was 25 kJ/mol. Of 925 searches of outer waters on ions that had several, 1 ended over 25 kJ/mol above their middle one, or the lower of two. Such a stray is left out, but wouldn't be noticed in a complex with a ligand, which nearly always has only one. In 189 reactions with no outer waters, ωB97M-V/def2-QZVPPD was 2.9 kJ/mol from the main method on average (4.2% of their free energies' mean size). In 189 reactions with no outer waters, ωB97M-V by Psi4 was 0.9 kJ/mol from the main method on average (1.3% of their free energies' mean size).", "runs": "The runs below include those on rival forms, whose warnings needn't apply to the forms that are used."}, "doubts": ["Some of these results are doubtful; see the notes after them."], "results": [{"model": "with 12 outer waters", "equation": "[Cu(CH₄N₂S)(H₂O)₅]²⁺ + e⁻ ⇌ [Cu(CH₄N₂S)(H₂O)₃]⁺ + 2 H₂O", "known_error": "Against 76 potentials that were measured, or follow from measured constants, ωB97M-V's values with 12 outer waters were 0.20 V off on average (34% of their mean size), with a mean error of +0.12. The other methods' average misses were: PBE0-D3(BJ) 0.19, r²SCAN-D4 0.31, CCSD(T) 0.08 (on 12). Between like-charged cases that differ only in the ion or the ligand, the 104 changes were off by 35% of their measured mean size, and 96% of the 83 of 0.2 V or more had the right sign. Within one oxidation state, the 46 changes were off by 14% of their measured mean size, and 100% of the 35 of 0.2 V or more had the right sign. The check of ωB97M-V, whose marks were 0.3 V, 50% and 85%, was passed. For the 13 with this case's charges, the mean error was +0.08, with a standard deviation of 0.17. For the 12 with this ion, the mean error was −0.09, with a standard deviation of 0.09. Too few have this ligand to give an error for those.", "scatter": "Independent searches of one solute's outer waters scatter by about 6 kJ/mol, which here is a standard deviation of about 0.08 in the value.", "standard potential against the hydrogen electrode, in V": {"ωB97M-V": 0.49, "PBE0-D3(BJ)": 0.63, "r²SCAN-D4": 0.39}, "agreement": "The 3 methods agree in sign, and span 0.24, or 49% of ωB97M-V's value. They share the structures and the model of the water, whose errors aren't in that spread."}, {"model": "with no outer waters", "equation": "[Cu(CH₄N₂S)(H₂O)₅]²⁺ + e⁻ ⇌ [Cu(CH₄N₂S)(H₂O)₃]⁺ + 2 H₂O", "known_error": "Against 76 potentials that were measured, or follow from measured constants, ωB97M-V's values with no outer waters were 0.47 V off on average (83% of their mean size), with a mean error of +0.43. The other methods' average misses were: PBE0-D3(BJ) 0.36, r²SCAN-D4 0.27, LC-ωPBE-D3(BJ) 0.44, CCSD(T) 0.29 (on 12). Between like-charged cases that differ only in the ion or the ligand, the 104 changes were off by 29% of their measured mean size, and 99% of the 83 of 0.2 V or more had the right sign. Within one oxidation state, the 46 changes were off by 18% of their measured mean size, and 100% of the 35 of 0.2 V or more had the right sign. The check of ωB97M-V, whose marks were 0.3 V, 50% and 85%, was missed. For the 13 with this case's charges, the mean error was +0.54, with a standard deviation of 0.17. For the 12 with this ion, the mean error was +0.38, with a standard deviation of 0.18. Too few have this ligand to give an error for those.", "standard potential against the hydrogen electrode, in V": {"ωB97M-V": 1.03, "PBE0-D3(BJ)": 0.84, "r²SCAN-D4": 0.64, "LC-ωPBE-D3(BJ)": 1.07}, "agreement": "The 4 methods agree in sign, and span 0.43, or 42% of ωB97M-V's value. They share the structures and the model of the water, whose errors aren't in that spread.", "in_another_continuum": {"ωB97M-V in C-PCM": 1.16}}], "free_energy's_parts_kJ_per_mol, with H₂ as the reductant": {"ωB97M-V energy in a vacuum": 627.6, "ωB97M-V SMD solvation": 474.3, "the protons' cited hydration": -1112.5, "B3LYP-D4 nuclear motion, with spin and symmetry": -89.0, "total with no outer waters": -99.7, "ωB97M-V change to the model with outer waters": 52.6, "total with 12 outer waters": -47.2}, "species": [{"species": "[Cu(CH₄N₂S)(H₂O)₅]²⁺", "spin": "doublet", "spins_tried": ["doublet"], "ωB97M-V_⟨S²⟩": 0.753, "coordination_number": 6, "shape": "octahedral", "opposite_each_other": ["H₂O and H₂O", "H₂O and H₂O", "H₂O and S of CH₄N₂S"], "bonds_to_the_centre": [{"donor": "S of CH₄N₂S", "B3LYP-D4_lengths_Å": [2.339], "ωB97M-V_bond_orders": [0.41]}, {"donor": "H₂O", "B3LYP-D4_lengths_Å": [2.05, 2.057, 2.068, 2.36, 2.368], "ωB97M-V_bond_orders": [0.17, 0.16, 0.14, 0.06, 0.06]}], "ωB97M-V_charges_e": {"Cu": 1.34, "CH₄N₂S": 0.23, "H₂O, on average": 0.08}, "ωB97M-V_spin_on_the_centre": 0.72, "most_positive_proton": {"on": "O", "ωB97M-V_charge_e": 0.438, "B3LYP-D4_bond_length_Å": 0.973}, "ωB97M-V_levels_eV": {"highest filled": -9.454, "lowest empty": -1.356}, "ωB97M-V_dipole_D": 8.81, "ωB97M-V_SMD_solvation_energy_kJ_per_mol": -836.0, "B3LYP-D4_zero_point_energy_kJ_per_mol": 485.5, "symmetry_number": 4, "searched": {"relaxations by the learned potential": 132, "constitutions ranked by DFT": 6, "forms that DFT began to relax": 6}, "other_forms": [{"form": "[Cu(CH₄N₂S)(H₂O)₄]²⁺", "spin": "doublet", "shape": "square pyramidal", "donors": {"S of CH₄N₂S": 1, "H₂O": 4}, "free_energy_above_it_with_no_outer_waters_kJ_per_mol": {"ωB97M-V": -2.6, "PBE0-D3(BJ)": -4.8, "r²SCAN-D4": -2.8, "LC-ωPBE-D3(BJ)": -8.4}}], "B3LYP-D4_harmonic_wavenumbers_cm⁻¹": "116i 27 61 70 76 80 102 105 130 140 147 153 157 176 181 187 193 197 213 231 281 286 336 344 351 361 369 408 437 461 488 491 501 508 510 624 640 653 666 718 772 1069 1114 1400 1525 1560 1563 1576 1584 1588 1610 1638 3348 3540 3591 3670 3732 3735 3740 3756 3766 3808 3811 3816 3839 3844", "B3LYP-D4_atoms_Å": "Cu 0.000 0.000 0.000; N -1.708 1.853 -3.860; C -1.162 1.697 -2.652; N -0.450 2.683 -2.120; S -1.436 0.190 -1.836; H -2.222 1.097 -4.302; H -1.620 2.733 -4.366; H -0.073 2.618 -1.167; H -0.310 3.549 -2.637; O 0.507 2.253 0.524; O -0.212 -2.350 -0.041; O 1.679 -0.120 -1.170; O -1.605 0.069 1.286; O 1.244 -0.429 1.596; H 0.005 2.630 1.264; H 1.439 2.438 0.721; H 0.040 -2.770 -0.879; H -1.106 -2.681 0.141; H 1.690 0.433 -1.970; H 2.478 0.125 -0.673; H -2.262 0.750 1.065; H -1.336 0.253 2.202; H 1.082 -1.325 1.936; H 1.134 0.166 2.356", "forms_compared_with_outer_waters": {"about": "Each is from its own search, and as DFT left it. Their free energies are by ωB97M-V and the learned potential's vibrations, and are unsure by about 10 kJ/mol. ", "forms": [{"form": "[Cu(CH₄N₂S)(H₂O)₅]²⁺", "spin": "doublet", "shape": "octahedral", "donors": {"S of CH₄N₂S": 1, "H₂O": 5}, "free_energy_kJ_per_mol": 0}, {"form": "[Cu(CH₄N₂S)(H₂O)₄]²⁺", "spin": "doublet", "shape": "square pyramidal", "donors": {"S of CH₄N₂S": 1, "H₂O": 4}, "free_energy_kJ_per_mol": 16}]}, "its_clusters_with_outer_waters": [{"hydrogen_bonds_given_to_the_outer_waters": 9, "hydrogen_bonds_taken_from_them": 2, "ωB97M-V_charge_on_them_e": 0.53, "B3LYP-D4_bonds_to_the_centre_Å": {"S of CH₄N₂S": [2.368], "H₂O": [2.004, 2.022, 2.075, 2.44, 2.49]}, "ωB97M-V_chemical_potential_less_that_with_no_outer_waters_kJ_per_mol": -25.9}], "the_first_cluster's_B3LYP-D4_atoms_Å": "Cu 0.000 0.000 0.000; N -1.215 1.766 -4.035; C -0.957 1.672 -2.725; N -0.400 2.698 -2.093; S -1.382 0.206 -1.912; H -1.625 0.985 -4.537; H -1.081 2.642 -4.537; H -0.245 2.670 -1.076; H -0.141 3.538 -2.607; O 0.130 2.353 0.633; O 0.236 -2.414 -0.560; O 1.719 0.293 -0.988; O -1.656 -0.390 1.091; O 1.178 -0.280 1.685; H -0.328 2.578 1.472; H 1.086 2.527 0.739; H 0.665 -2.455 -1.454; H -0.602 -2.891 -0.646; H 1.700 0.336 -1.980; H 2.157 1.128 -0.653; H -2.328 0.336 0.978; H -1.430 -0.361 2.051; H 1.528 -1.203 1.726; H 0.643 -0.149 2.502; O -1.554 2.648 2.805; H -1.795 3.458 3.277; H -2.320 2.422 2.223; O 2.055 -2.838 1.372; H 1.347 -2.913 0.683; H 1.931 -3.577 1.986; O 2.870 2.411 0.131; H 3.269 2.952 -0.586; H 3.615 1.934 0.574; O 1.559 -2.462 -2.938; H 1.704 -1.549 -3.276; H 1.113 -2.932 -3.658; O 4.322 1.473 -3.624; H 4.194 2.317 -3.132; H 4.709 1.729 -4.475; O 1.952 0.201 -3.646; H 1.334 0.648 -4.244; H 2.824 0.670 -3.741; O 3.871 3.759 -2.095; H 4.656 4.315 -1.962; H 3.209 4.354 -2.483; O -3.356 1.698 0.979; H -3.362 2.162 0.127; H -4.305 1.512 1.199; O -0.707 0.193 3.595; H -1.020 1.128 3.536; H -0.890 -0.118 4.494; O 3.857 -1.341 -0.182; H 3.101 -0.835 -0.551; H 3.423 -1.984 0.415; O 4.746 0.794 1.303; H 4.508 -0.025 0.797; H 5.672 0.969 1.081; O -5.910 1.123 1.711; H -6.331 0.448 1.155; H -6.515 1.881 1.675"}, {"species": "[Cu(CH₄N₂S)(H₂O)₃]⁺", "spin": "singlet", "coordination_number": 4, "shape": "distorted tetrahedral", "bonds_to_the_centre": [{"donor": "S of CH₄N₂S", "B3LYP-D4_lengths_Å": [2.225], "ωB97M-V_bond_orders": [0.34]}, {"donor": "H₂O", "B3LYP-D4_lengths_Å": [2.136, 2.24, 2.273], "ωB97M-V_bond_orders": [0.1, 0.08, 0.07]}], "ωB97M-V_charges_e": {"Cu": 0.68, "CH₄N₂S": 0.14, "H₂O, on average": 0.06}, "most_positive_proton": {"on": "O", "ωB97M-V_charge_e": 0.43, "B3LYP-D4_bond_length_Å": 0.97}, "ωB97M-V_levels_eV": {"highest filled": -8.36, "lowest empty": 0.435}, "ωB97M-V_dipole_D": 10.77, "ωB97M-V_SMD_solvation_energy_kJ_per_mol": -300.2, "B3LYP-D4_zero_point_energy_kJ_per_mol": 349.1, "symmetry_number": 3, "searched": {"relaxations by the learned potential": 132, "constitutions ranked by DFT": 7, "forms that DFT began to relax": 6}, "other_forms": [{"form": "[Cu(CH₄N₂S)(H₂O)₂]⁺", "spin": "singlet", "shape": "T-shaped", "donors": {"S of CH₄N₂S": 1, "H₂O": 2}, "free_energy_above_it_with_no_outer_waters_kJ_per_mol": {"ωB97M-V": -6.6, "PBE0-D3(BJ)": -7.6, "r²SCAN-D4": -3.4, "LC-ωPBE-D3(BJ)": -8.9}}, {"form": "[Cu(CH₄N₂S)(H₂O)]⁺", "spin": "singlet", "shape": "linear", "donors": {"S of CH₄N₂S": 1, "H₂O": 1}, "free_energy_above_it_with_no_outer_waters_kJ_per_mol": {"ωB97M-V": -6.0, "PBE0-D3(BJ)": -7.6, "r²SCAN-D4": 1.6, "LC-ωPBE-D3(BJ)": -10.5}}], "B3LYP-D4_harmonic_wavenumbers_cm⁻¹": "66i 10i 41 66 68 70 80 84 109 159 183 202 206 238 279 292 312 314 359 373 413 432 446 477 486 490 619 716 722 1063 1094 1389 1502 1565 1578 1580 1607 1625 3434 3548 3608 3680 3755 3757 3763 3832 3836 3839", "B3LYP-D4_atoms_Å": "Cu 0.000 0.000 0.000; N -3.046 -0.927 -3.157; C -2.325 -0.852 -2.029; N -2.629 -1.671 -1.020; S -1.046 0.303 -1.941; H -2.826 -0.328 -3.945; H -3.819 -1.583 -3.250; H -3.397 -2.334 -1.104; H -2.126 -1.617 -0.132; O 1.813 -1.302 0.188; O -1.119 -1.302 1.491; O 0.879 1.351 1.402; H 2.027 -1.518 1.110; H 1.698 -2.163 -0.243; H -1.543 -0.819 2.218; H -0.555 -1.965 1.918; H 1.066 0.943 2.263; H 0.329 2.124 1.608", "forms_compared_with_outer_waters": {"about": "Each is from its own search, and as DFT left it. Their free energies are by ωB97M-V and the learned potential's vibrations, and are unsure by about 10 kJ/mol. ", "forms": [{"form": "[Cu(CH₄N₂S)(H₂O)₃]⁺", "spin": "singlet", "shape": "tetrahedral", "donors": {"S of CH₄N₂S": 1, "H₂O": 3}, "free_energy_kJ_per_mol": 0}, {"form": "[Cu(CH₄N₂S)(H₂O)₂]⁺", "spin": "singlet", "shape": "T-shaped", "donors": {"S of CH₄N₂S": 1, "H₂O": 2}, "free_energy_kJ_per_mol": 10}]}, "its_clusters_with_outer_waters": [{"hydrogen_bonds_given_to_the_outer_waters": 6, "hydrogen_bonds_taken_from_them": 3, "ωB97M-V_charge_on_them_e": 0.23, "B3LYP-D4_bonds_to_the_centre_Å": {"S of CH₄N₂S": [2.234], "H₂O": [2.105, 2.215, 2.278]}, "ωB97M-V_chemical_potential_less_that_with_no_outer_waters_kJ_per_mol": 1.6}], "the_first_cluster's_B3LYP-D4_atoms_Å": "Cu 0.000 0.000 0.000; N -2.254 -0.965 -3.740; C -1.818 -0.858 -2.479; N -2.295 -1.691 -1.556; S -0.654 0.369 -2.104; H -1.895 -0.347 -4.460; H -2.952 -1.657 -4.003; H -2.991 -2.392 -1.804; H -2.012 -1.606 -0.574; O 1.556 -1.504 0.470; O -1.525 -1.204 1.189; O 0.683 1.291 1.516; H 1.247 -2.011 1.252; H 1.745 -2.141 -0.262; H -2.120 -0.545 1.616; H -0.982 -1.621 1.894; H 1.071 0.775 2.270; H -0.021 1.833 1.948; O 2.748 2.459 0.179; H 1.962 2.157 0.698; H 3.158 3.151 0.719; O 4.547 -1.302 -1.779; H 4.410 -0.818 -0.927; H 5.402 -1.748 -1.683; O -3.100 0.878 2.028; H -4.024 0.783 2.302; H -3.116 1.349 1.150; O 0.238 1.874 5.295; H 0.754 2.604 5.673; H -0.272 1.520 6.041; O -2.861 2.208 -0.325; H -2.256 1.659 -0.863; H -2.300 2.964 -0.027; O 2.318 -2.918 -1.717; H 3.170 -2.420 -1.797; H 2.577 -3.842 -1.583; O 3.863 -0.054 0.591; H 3.020 -0.573 0.619; H 3.569 0.868 0.396; O -1.203 2.622 2.990; H -1.945 1.989 2.849; H -0.790 2.399 3.854; O 1.589 -0.001 3.715; H 2.577 0.067 3.706; H 1.243 0.624 4.389; O -1.277 4.234 0.736; H -0.396 4.243 0.331; H -1.152 3.784 1.600; O 4.277 0.170 3.303; H 4.222 0.055 2.320; H 4.810 -0.577 3.617; O 0.399 -2.256 2.859; H 0.432 -3.014 3.462; H 0.836 -1.499 3.325"}], "notes_on_the_results": {"doubts": ["[Cu(CH₄N₂S)(H₂O)₅]²⁺: It has an imaginary wavenumber of 116i cm⁻¹, which was counted as real, so it may not be a minimum."]}, "run_times": ["a search by a learned potential (OrbMol-v2, with a cheap continuum), with single points and forces by B3LYP-D4 in C-PCM water in PySCF, 2 runs (18 to 24 atoms): 370 to 566 s each on 8 vCPUs (AMD EPYC).", "relaxation of the likeliest forms by B3LYP-D4 in C-PCM water, in PySCF, 2 runs (24 atoms): 155 to 1,364 s each on 16 vCPUs (AMD EPYC).", "a search by a learned potential (OrbMol-v2, with a cheap continuum), with single points by B3LYP-D4 in C-PCM water in PySCF (3 atoms): 18 s on 8 vCPUs (AMD EPYC).", "relaxation of the likeliest forms by B3LYP-D4 in C-PCM water, in PySCF (3 atoms): 17 s on 4 vCPUs (AMD EPYC).", "vibrations by B3LYP-D4 in C-PCM water, in PySCF, 3 runs (2 to 12 atoms): 5 to 252 s each on 4 vCPUs (AMD EPYC).", "def2-TZVPD single points in PySCF, in four functionals in SMD water, and in ωB97M-V also in C-PCM and a vacuum, 9 runs (2 to 24 atoms): 5 to 1,091 s each on 4 vCPUs (AMD EPYC, Intel Xeon).", "vibrations by B3LYP-D4 in C-PCM water, in PySCF, 4 runs (15 to 24 atoms): 191 to 955 s each on 16 vCPUs (AMD EPYC).", "a search of outer waters by a learned potential (OrbMol-v2, with a cheap continuum), 4 runs (51 to 60 atoms): 535 to 1,282 s each on 32 vCPUs (AMD EPYC, Intel Xeon).", "relaxation with outer waters by B3LYP-D4 in C-PCM water, in PySCF, 2 runs (57 to 60 atoms): 1,214 to 1,884 s each on 32 vCPUs (AMD EPYC).", "def2-TZVPD single points in PySCF, in three functionals in SMD water, 2 runs (57 to 60 atoms): 1,258 to 1,579 s each on 32 vCPUs (AMD EPYC, Intel Xeon).", "vibrations with outer waters by B3LYP-D4 in C-PCM water, in PySCF, 6 runs (54 to 60 atoms): 1,959 to 2,677 s each on 32 vCPUs (AMD EPYC, Intel Xeon).", "relaxation of the likeliest forms by B3LYP-D4 in C-PCM water, in PySCF (18 atoms): 351 s on 8 vCPUs (AMD EPYC).", "relaxation with outer waters by B3LYP-D4 in C-PCM water, in PySCF, 2 runs (51 to 54 atoms): 710 to 941 s each on 16 vCPUs (AMD EPYC).", "def2-TZVPD single points in PySCF, in three functionals in SMD water, 2 runs (51 to 54 atoms): 919 to 1,600 s each on 16 vCPUs (AMD EPYC).", "relaxation by B3LYP-D4 in C-PCM water, in PySCF (2 atoms): 17 s on 4 vCPUs (AMD EPYC)."]}